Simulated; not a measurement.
{"formula": "LaSi2P6", "space_group": "Cmc2_1", "property": "electric field gradients and quadrupole couplings", "method": {"name": "r²SCAN", "program": "dft", "known_error": "In our tests on 74 crystals, 83 quadrupole couplings of various elements lay typically 10% from the measured ones, and within 25% four times in five, though small ones can be far off."}, "notes": ["The gradients are for atoms at rest. Vzz is the tensor's principal value of largest size. A coupling is the size of eQVzz/h, for the isotope's tabulated quadrupole moment Q (Stone, IAEA, INDC(NDS)-0833, 2021). A site's number counts its element's sites in the structure's order."], "caution": "Some of these results are doubtful; see the notes after them.", "structure": {"cell": {"a": 10.183, "b": 28.373, "c": 10.474}, "sites": [["La", "4a", 0, 0.0413, 0], ["La", "4a", 0, 0.234, 0.4611], ["La", "4a", 0, 0.31, 0.9804], ["La", "4a", 0, 0.4187, 0.575], ["Si", "8b", 0.1608, 0.0807, 0.3981], ["Si", "8b", 0.1707, 0.4336, 0.2164], ["Si", "8b", 0.1712, 0.1785, 0.1899], ["Si", "8b", 0.1772, 0.1649, 0.8569], ["P", "4a", 0, 0.0429, 0.2981], ["P", "4a", 0, 0.0774, 0.7182], ["P", "4a", 0, 0.1554, 0.7239], ["P", "4a", 0, 0.2267, 0.1732], ["P", "4a", 0, 0.3173, 0.6979], ["P", "4a", 0, 0.3455, 0.3666], ["P", "4a", 0, 0.4257, 0.9362], ["P", "4a", 0, 0.4683, 0.113], ["P", "8b", 0.1537, 0.0478, 0.5964], ["P", "8b", 0.1553, 0.3547, 0.223], ["P", "8b", 0.1604, 0.458, 0.8238], ["P", "8b", 0.1653, 0.2669, 0.6898], ["P", "8b", 0.1995, 0.4707, 0.4014], ["P", "8b", 0.2035, 0.156, 0.3953], ["P", "8b", 0.2053, 0.1233, 0.0386], ["P", "8b", 0.2063, 0.2415, 0.8851]], "relaxed_in": "r²SCAN", "starting_structure": "a calculated one from the Materials Project"}, "values": {"sites": {"La1": {"Vzz_1e21_V_per_m2": -3.26, "asymmetry": 0.26, "Vzz_axis": "towards a neighbouring P", "isotope": "139La", "quadrupole_coupling_size_MHz": 16.2, "highest_NQR_line_MHz": 3.45}, "La2": {"Vzz_1e21_V_per_m2": 6.66, "asymmetry": 0.1, "Vzz_axis": "towards a neighbouring P", "isotope": "139La", "quadrupole_coupling_size_MHz": 33.2, "highest_NQR_line_MHz": 7.1}, "La3": {"Vzz_1e21_V_per_m2": -1.97, "asymmetry": 0.32, "Vzz_axis": "at 24° to its shortest bond (to P)", "isotope": "139La", "quadrupole_coupling_size_MHz": 9.82, "highest_NQR_line_MHz": 2.08}, "La4": {"Vzz_1e21_V_per_m2": -4.59, "asymmetry": 0.59, "Vzz_axis": "at 27° to its shortest bond (to P)", "isotope": "139La", "quadrupole_coupling_size_MHz": 22.9, "highest_NQR_line_MHz": 4.72}, "Si1": {"Vzz_1e21_V_per_m2": -3.07, "asymmetry": 0.74}, "Si2": {"Vzz_1e21_V_per_m2": -1.74, "asymmetry": 0.5}, "Si3": {"Vzz_1e21_V_per_m2": 1.53, "asymmetry": 0.48}, "Si4": {"Vzz_1e21_V_per_m2": -2.07, "asymmetry": 0.86}, "P1": {"Vzz_1e21_V_per_m2": -6.98, "asymmetry": 0.44}, "P2": {"Vzz_1e21_V_per_m2": -8.79, "asymmetry": 0.02}, "P3": {"Vzz_1e21_V_per_m2": 6.45, "asymmetry": 0.94}, "P4": {"Vzz_1e21_V_per_m2": -6.79, "asymmetry": 0.59}, "P5": {"Vzz_1e21_V_per_m2": -10.3, "asymmetry": 0.66}, "P6": {"Vzz_1e21_V_per_m2": -12.6, "asymmetry": 0.52}, "P7": {"Vzz_1e21_V_per_m2": -8.66, "asymmetry": 0.25}, "P8": {"Vzz_1e21_V_per_m2": 5.91, "asymmetry": 0.98}, "P9": {"Vzz_1e21_V_per_m2": 7.8, "asymmetry": 0.92}, "P10": {"Vzz_1e21_V_per_m2": -6.1, "asymmetry": 0.58}, "P11": {"Vzz_1e21_V_per_m2": -8.1, "asymmetry": 0.77}, "P12": {"Vzz_1e21_V_per_m2": -8.58, "asymmetry": 0.39}, "P13": {"Vzz_1e21_V_per_m2": -9.62, "asymmetry": 1.0}, "P14": {"Vzz_1e21_V_per_m2": -6.74, "asymmetry": 0.63}, "P15": {"Vzz_1e21_V_per_m2": -6.85, "asymmetry": 0.87}, "P16": {"Vzz_1e21_V_per_m2": -9.23, "asymmetry": 0.92}}}, "ground_state": {"method": "r²SCAN", "program": "dft", "energy_above_hull_meV_per_atom": 0, "magnetic_order": "none"}, "notes_on_the_results": {"notes": ["Where the asymmetry is near 1, Vzz's sign and axis say little.", "The remaining notes are on the crystal's structure and ground state.", "At its size, the gap in r²SCAN is typically 20 to 40% too narrow, by our tests, and can be under half the real one."]}, "run_times": {"this_property": ["r²SCAN single point with electric field gradients (72 atoms, 36 k-points): 64 s on 16 vCPUs (AMD EPYC)."]}}